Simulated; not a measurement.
{"formula": "NH4Zn4(NH3)(PO4)3", "space_group": "P-1", "property": "orbital make-up of the electronic states", "method": {"name": "r²SCAN, with Löwdin's projections of the states", "program": "our DFT code", "known_error": "In our tests on 61 crystals, our DFT code and VASP agreed within 0.05 eV on a centre and 1 point on a share nine times in ten, but another choice of orbitals often changes a share by 10 to 60% of itself, and typically moves a centre by 0.1 eV, or by 0.3 for an early metal's d and 0.7 for a metal's p."}, "notes": ["Our DFT code projects the states on free atoms' orbitals, made orthogonal by Löwdin's method, and our own script averages over energy, so counts and shares are approximate.", "A shell's centre is the mean energy of the middle 80% of its filled states, over all its element's atoms, and its marks are the means around their 10% and 90% points. Its count includes its share of the bonds, so a formally empty shell has one too.", "What a shell has below the lowest energy that is counted, as in the 2s bands of N, O and F, is left out, so its count can be short.", "In our tests against measurement (in arXiv:1505.05245 and arXiv:2007.11150), r²SCAN put the d states of Zn and Cd 1.6 to 3.2 eV too high.", "Energies are from the valence-band top, and states are counted down to −12 eV, or −17 for Zn 3d. A shell may have gaps between its marks, so its centre is a mean and needn't be a level. Weight in a distant band can pull a mark far out, and the centre too.", "The shares of the highest filled and the lowest empty state are means over any states that are degenerate with them. Those within 0.3 eV can differ, since a flatter band nearby can outweigh that state.", "The remaining notes are on the crystal's structure and ground state.", "The gap in r²SCAN is typically 20 to 30% too narrow, by our tests."], "caution": "Some of these results are doubtful; see the notes after them.", "structure": {"cell": {"a": 5.18, "b": 7.979, "c": 15.908, "alpha": 94.11, "beta": 92.96, "gamma": 108.45}, "sites": [["Zn", "2i", 0.091, 0.4248, 0.1147], ["Zn", "2i", 0.1771, 1.0048, 0.892], ["Zn", "2i", 0.2145, 0.8348, 0.5401], ["Zn", "2i", 0.3852, 0.3643, 0.3702], ["P", "2i", 0.1788, 0.7581, 0.7267], ["P", "2i", 0.2141, 0.7974, 0.0516], ["P", "2i", 0.3696, 0.2421, 0.5621], ["O", "2i", 0.0164, 0.736, 0.6381], ["O", "2i", 0.0128, 0.6298, 0.081], ["O", "2i", 0.0333, 0.5966, 0.7727], ["O", "2i", 0.0637, 0.2096, 0.549], ["O", "2i", 0.15, 0.7939, 0.9539], ["O", "2i", 0.1769, 0.9632, 0.0967], ["O", "2i", 0.1804, 0.9338, 0.7732], ["O", "2i", 0.431, 0.0726, 0.585], ["O", "2i", 0.4725, 0.7654, 0.7123], ["O", "2i", 0.4884, 0.7087, 0.5221], ["O", "2i", 0.5014, 0.3859, 0.6337], ["O", "2i", 0.5087, 0.797, 0.0672], ["N", "2i", 0.171, 0.8496, 0.2783], ["N", "2i", 0.4551, 0.4005, 0.1104], ["H", "2i", 0.023, 0.9089, 0.2841], ["H", "2i", 0.0862, 0.7145, 0.2698], ["H", "2i", 0.2713, 0.8971, 0.2269], ["H", "2i", 0.3087, 0.8835, 0.3315], ["H", "2i", 0.3963, 0.4856, 0.9003], ["H", "2i", 0.4542, 0.3058, 0.0638], ["H", "2i", 0.4887, 0.6394, 0.834]], "relaxed_in": "r²SCAN", "starting_structure": "a calculated one from the Materials Project"}, "values": {"filled_shells": {"Zn 3d": {"electrons_per_atom": 9.9, "centre_eV": -3.92, "lower_mark_eV": -5.5, "upper_mark_eV": -1.8}, "P 3p": {"electrons_per_atom": 1.1, "centre_eV": -4.97, "lower_mark_eV": -6.3, "upper_mark_eV": -2.2}, "O 2p": {"electrons_per_atom": 5.2, "centre_eV": -2.82, "lower_mark_eV": -6.5, "upper_mark_eV": -0.4}, "N 2p": {"electrons_per_atom": 4.3, "centre_eV": -6.29, "lower_mark_eV": -7.5, "upper_mark_eV": -2.2}, "H 1s": {"electrons_per_atom": 0.4, "centre_eV": -6.9, "lower_mark_eV": -7.6, "upper_mark_eV": -5.4}}, "shares_within_0.3_eV_of_the_valence_band_top_percent": {"O 2p": 86, "Zn 3d": 10, "N 2p": 2, "the rest": 1}, "shares_within_0.3_eV_of_the_conduction_band_bottom_percent": {"H 1s": 10, "O 2p": 4, "the rest": 85}, "shares_of_the_highest_filled_state_percent": {"O 2p": 88, "Zn 3d": 10, "N 2p": 1, "the rest": 1}, "shares_of_the_lowest_empty_state_percent": {"H 1s": 11, "O 2p": 3, "the rest": 86}}, "ground_state": {"method": "r²SCAN", "program": "our DFT code", "energy_above_hull_meV_per_atom": 0, "magnetic_order": "none"}, "notes_on_the_results": {"notes": ["The rest of the states lies in shells that aren't named, such as most elements' outer s, or in no orbital, as between the atoms. At the conduction-band bottom it is so large that the named shells are a poor description. Most metals' empty p shells aren't projected on, so their neighbours' counts and shares take in part of that weight."]}, "run_times": {"this_property": ["Our DFT code, r²SCAN single point with density of states (56 atoms, 60 k-points, 384-point k-mesh for the density of states): 4.2 min on 16 vCPUs (AMD EPYC)."]}}